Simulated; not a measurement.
{"formula": "VS", "space_group": "P6_3/mmc", "property": "shifts of the vibrations at Γ with pressure", "method": {"name": "harmonic modes at Γ, from force constants by displacements in r²SCAN, in cells with 2% less and more volume, with the shape and atoms relaxed, in the same magnetic order", "program": "The DFT code, with our own scripts for the modes and their slopes", "known_error": "We haven't tested a magnet's slopes against measurement, but in 14 insulators without moments, half of 62 measured slopes, all under 10 cm⁻¹ per GPa, were met within 0.4."}, "notes": ["A Grüneisen parameter is −d ln ν/d ln V, and a slope is that times the frequency over the bulk modulus, both at zero pressure and 0 K.", "Polar modes are taken at their transverse frequencies.", "The magnetic order lowers the symmetry, and so splits some lines. Their means are given.", "In our tests, two codes' Grüneisen parameters differed by up to 0.15 for lines above 170 cm⁻¹, and mostly by up to 0.4 for those from 90 to 150, and none under 90 was compared.", "The remaining notes are on the crystal's structure and ground state.", "A non-collinear magnetic order, of which none was calculated, may be lower.", "r²SCAN can choose the wrong magnetic order, or give one to a crystal that really has none."], "caution": "The crystal's structure or ground state is in some doubt; see the notes after the results.", "values": {"highest_mode_slope_cm-1_per_GPa": 5.2, "highest_mode_gruneisen_parameter": 1.42, "least_gruneisen_parameter_of_modes_from_50_cm-1": 1.28, "modes": [{"frequency_cm-1": 206, "symmetry": "E2u", "allowed_in": "neither Raman nor infrared", "gruneisen_parameter": 1.64, "slope_cm-1_per_GPa": 3.5, "kinetic_energy_and_motion": "V 100%"}, {"frequency_cm-1": 241, "symmetry": "B2u", "allowed_in": "neither Raman nor infrared", "gruneisen_parameter": 1.28, "slope_cm-1_per_GPa": 3.2, "kinetic_energy_and_motion": "V 100%"}, {"frequency_cm-1": 268, "symmetry": "A2u", "allowed_in": "infrared", "gruneisen_parameter": 2.03, "slope_cm-1_per_GPa": 5.7, "kinetic_energy_and_motion": "S 61%, V 39%; stretches V–S"}, {"frequency_cm-1": 289, "symmetry": "E2g", "allowed_in": "Raman", "gruneisen_parameter": 1.34, "slope_cm-1_per_GPa": 4.1, "kinetic_energy_and_motion": "S 100%"}, {"frequency_cm-1": 318, "symmetry": "B1g", "allowed_in": "neither Raman nor infrared", "gruneisen_parameter": 1.29, "slope_cm-1_per_GPa": 4.3, "kinetic_energy_and_motion": "S 100%"}, {"frequency_cm-1": 349, "symmetry": "E1u", "allowed_in": "infrared", "gruneisen_parameter": 1.42, "slope_cm-1_per_GPa": 5.2, "kinetic_energy_and_motion": "S 61%, V 39%; stretches V–S"}], "bulk_modulus_GPa": 96, "percent_change_of_axes_for_1_percent_of_volume": {"a": 0.4, "c": 0.2}}, "structure": {"cell": {"a": 3.518, "c": 5.848}, "sites": [["V", "2a", 0, 0, 0], ["S", "2c", "1/3", "2/3", 0.25]], "relaxed_in": "r²SCAN", "starting_structure": "a calculated one from the Materials Project"}, "ground_state": {"method": "r²SCAN", "program": "dft", "energy_above_hull_meV_per_atom": 0, "magnetic_order": "antiferromagnetic"}, "notes_on_the_results": {"notes": ["A separate calculation of its harmonic spectrum, by frozen waves, found no imaginary mode at its own wavevectors.", "The remaining notes are on the crystal's structure and ground state.", "In its magnetic order, a distortion strains the crystal by up to 1.0% and shifts atoms by up to 0.09 Å, which is averaged out in the structure that is given.", "Without a U, the gap in r²SCAN of a compound with moments on an open d shell can be several times too narrow."]}, "run_times": {"this_property": ["r²SCAN relaxation in a fixed cell, 6 runs (16 atoms, 160 k-points, spin-polarised): from 9 s (2 steps) to 21 s (4 steps) on 16 vCPUs (AMD EPYC), summing to 96 s.", "r²SCAN finite-difference Γ-point phonons with their ground state, 3 runs (16 atoms, 96 k-points, spin-polarised): 4.6 to 4.9 min each on 16 vCPUs (AMD EPYC), summing to 14 min.", "Together these used 4.2 vCPU-hours."]}}